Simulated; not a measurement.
{"formula": "RbAl(NH2)4", "space_group": "P4/n", "property": "band gap under pressure", "method": {"name": "r²SCAN+rVV10, from cells of slightly less and more volume with the shape and atoms relaxed, at 0 K", "program": "dft", "known_error": "In our tests of r²SCAN on nine mostly stiff crystals without moments, the gap's dE/d ln V was on average 1.0 eV from the measured one and its dE/dP 7 meV per GPa, though a soft crystal's error per GPa can be many times that."}, "notes": ["Its molecules, chains or layers are only weakly bound to one another, so the modulus, and any slope per GPa, is rough.", "The remaining notes are on the crystal's structure and ground state.", "The gap in r²SCAN+rVV10 is typically 20 to 30% too narrow, by our tests."], "values": {"gap_slope_with_pressure_meV_per_GPa": 224, "gap_slope_with_log_volume_eV": -4.26, "least_direct_gap_slope_with_log_volume_eV": -4.27, "hydrostatic_bulk_modulus_GPa": 19.0}, "structure": {"origin_choice": 2, "cell": {"a": 7.181, "c": 5.164}, "sites": [["Rb", "2c", 0.25, 0.25, 0.232], ["Al", "2a", 0.25, 0.75, 0], ["N", "8g", 0.0788, 0.6523, 0.2308], ["H", "8g", 0.0381, 0.4236, 0.8008], ["H", "8g", 0.0665, 0.7141, 0.4066]], "relaxed_in": "r²SCAN+rVV10", "starting_structure": "a measured one from the Crystallography Open Database"}, "ground_state": {"method": "r²SCAN+rVV10", "program": "dft", "energy_above_hull_meV_per_atom": 0, "band_gap_eV": 3.82, "magnetic_order": "none"}, "notes_on_the_results": {"notes": ["With 2% less and more volume (steps of 0.02 in ln V), and the shape and atoms relaxed, the pressure changes by +0.40 and −0.36 GPa, which is a bulk modulus of 19.0 GPa. Each 1% of volume changes a by 0.28% and c by 0.43%.", "The r²SCAN+rVV10 gap changes by +87 meV when squeezed and by −83 meV when stretched, so dE/d ln V is −4.26 eV and dE/dP is 224.1 meV per GPa.", "The gap stays direct, so the least direct gap has nearly the same slope.", "The remaining notes are on the crystal's structure and ground state.", "Its volume ends 10% smaller than in the measured structure from which it began. The calculation leaves out thermal and zero-point expansion."]}, "run_times": {"this_property": ["r²SCAN+rVV10 relaxation in a fixed cell, 5 runs (28 atoms, 144 k-points): from 4 s (1 step) to 14 s (6 steps) on 16 vCPUs, summing to 45 s.", "r²SCAN+rVV10 single point with band energies, 3 runs (28 atoms, 48 k-points, bands at 34 k-points): 5 to 7 s each on 16 vCPUs, summing to 18 s.", "Together these used 17 vCPU-minutes."]}}